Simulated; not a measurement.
{"property": "adsorption energy", "adsorbate": "NiCp2", "adsorbate_name": "bis(cyclopentadienyl)nickel", "adsorbate_formula": "C10H10Ni", "surface": "bare CoSi₂(111), ending in a Si–Co–Si trilayer", "series": ["Adsorption of the compounds MCp2 on bare CoSi₂(111), ending in a Si–Co–Si trilayer, changing the central atom M", "Adsorption of NiCp2 on bare silicides and aluminides, changing the compound"], "definition": "The energy of the slab with one adsorbate, less those of the relaxed clean slab and the free adsorbate, so that a negative one means binding. It has no zero-point, thermal or spin–orbit term.", "method": "Plane-wave PAW DFT, with a dipole correction and Gaussian smearing of 0.2 eV, extrapolated to none. r²SCAN+rVV10 relaxed the slabs at a cutoff of 570 eV with a shifted 3×3 mesh. rev-vdW-DF2 and vdW-DF2 each relaxed the lowest structure and its references again, with no search of its own (so a looser form may be lower in it) and with the slab scaled to its own lattice, at 510 eV (570 for vdW-DF2). The free adsorbate is in a box, at Γ with 0.01 eV of smearing, relaxed from a conformer that the learned potential OrbMol chose. The DFT code's cutoffs are the middle of a smooth edge, and its single points have its search for lower electronic states. The slab's runs have no spin, and that with the adsorbate was tested for a magnetic state.", "slab": "The slab was cut from the bulk crystal, with 3 Si–Co–Si trilayers. The lowest is held at the bulk's places. Its cell has 54 Si and 27 Co, and one adsorbate on one side, which is 0.91 per nm².", "search": "The learned potential PET-MAD with D3 and another learned potential proposed poses from 240 starts and 48 further moves. DFT took a few steps in 14 trials, and went on to relax 3. The search was for the whole molecule, and didn't look for its reactions, whose products may lie much lower. A further search with PET-MAD, from 80 more starts, let the molecule's ligands slip on its metal, and DFT's trials include its best whole poses. Starts were put in contact, so a barrier may lie between the gas and a structure here.", "known_errors": "This sort of face wasn't checked against measurements. On others r²SCAN+rVV10 mostly bound small adsorbates too strongly, with mean errors of 23% for atoms, radicals and CO on bare metals, 31% for other molecules there and 41% on bare conducting compounds. Against the RPA on its own structures, on Cu, Ru, Mo and TiN, r²SCAN+rVV10 bound molecules more strongly by 0.42 eV on average (44%, in 38 cases), and atoms and radicals by 0.45 eV (12%, in 17). rev-vdW-DF2 did so by 21% and 13%. In 70 random cases, two searches that were at least as thorough as this one differed by over 0.05 eV in five (by up to 1.2 eV, or about 50%), and in a sixth only one of them found a minimum with the molecule whole. So a lower structure is missed in a few per cent or more. In 25 cases, 1.3 to 2 times the area moved the energy by 0.02 eV on average (1%), and 0.19 at most. On ten metallic faces two more held layers moved CO's and O's energies by 0.06 eV on average (2%), and by 0.13 at most.", "notes": ["A ligand has slipped or loosened, so that 6 of the molecule's 10 Ni–C bonds are still near a normal length."], "doubts": ["Some of these results are doubtful; see the notes after them."], "adsorption_energy_eV": {"r²SCAN+rVV10": -1.37, "rev-vdW-DF2": -1.43, "vdW-DF2": null}, "why_null": {"vdW-DF2": "It didn't keep this form in that functional. It is split into C5H5Ni (bonded to the surface's Co and Si) and C5H5 (bonded to the surface's Si). Within the adsorbate 5 Ni–C bonds opened."}, "agreement": "The 2 functionals agree on the sign. They span 0.06 eV, or 4% of r²SCAN+rVV10's value.", "in_r²SCAN+rVV10": {"geometry": {"about": "A bond here is a distance within 0.4 Å of the sum of two covalent radii, or 0.3 Å with H.", "binding": "Its Ni is bonded to 1 Co and 1 Si of the surface; 1 of its C is bonded to 1 Co and 1 Si of the surface; 1 of its H is bonded to 1 Co of the surface. Within the adsorbate 4 Ni–C bonds opened.", "bonds_to_the_surface": {"adsorbate Ni (which had bonds to 10 C) to surface Si": {"ang": [2.3], "bond_index_ICOBI": [0.51]}, "adsorbate C (which had bonds to 2 C, 1 H and 1 Ni) to surface Si": {"ang": [2.0], "bond_index_ICOBI": [0.6]}, "adsorbate H (which had bonds to 1 C) to surface Co": {"ang": [1.71], "bond_index_ICOBI": [0.11]}, "adsorbate C (which had bonds to 2 C, 1 H and 1 Ni) to surface Co": {"ang": [2.19], "bond_index_ICOBI": [0.15]}, "adsorbate Ni (which had bonds to 10 C) to surface Co": {"ang": [2.77], "bond_index_ICOBI": [0.17]}}, "height_of_its_lowest_C_over_the_outermost_Si_ang": 1.52, "its_most_changed_bonds_free_and_adsorbed_ang": {"Ni–C": [[2.168, 4.156], [2.168, 4.138], [2.168, 3.077], [2.168, 3.03]], "C–H": [[1.079, 1.177], [1.079, 1.12], [1.079, 1.081], [1.079, 1.081]], "C–C": [[1.421, 1.479], [1.421, 1.38], [1.421, 1.457], [1.421, 1.398]]}, "largest_move_in_the_slab_but_for_H_ang": {"Co": 0.21}, "shortest_distance_to_its_periodic_images_ang": 4.19}, "parts_of_the_energy_eV": {"straining_the_slab": 0.27, "straining_the_adsorbate": 3.29, "between_its_periodic_images_without_the_slab": -0.03, "joining_the_two_in_those_shapes": -4.9}, "rVV10's_term_within_the_whole_eV": -0.75, "bader_charges_e": {"net_on_the_adsorbate's_atoms": -0.45, "at_its_closest_bonds_before_and_after": {"surface Si": [0.41, 0.53], "adsorbate H (which had bonds to 1 C)": [0.04, 0.02], "adsorbate C (which had bonds to 2 C, 1 H and 1 Ni)": [-0.12, -0.61], "adsorbate Ni (which had bonds to 10 C)": [0.83, 0.38]}}, "dipole_of_the_free_adsorbate_debye": 0.0, "work_function_clean_and_covered_eV": [5.33, 3.91], "d_band_centre_of_the_clean_site_from_the_fermi_level_eV": {"Co": -1.28}, "moments_muB": {"free_adsorbate": 2.0, "clean_slab": 0.0, "slab_with_the_adsorbate": 0.0, "of_which_on_the_adsorbate_by_hirshfeld": 0.0}, "other_relaxed_structures": [{"binding": "1 of its C is bonded to 1 Si of the surface.", "closest_bonds": ["adsorbate C (which had bonds to 2 C, 1 H and 1 Ni) to surface Si, 2.01 Å"], "energy_from_the_same_zero_eV": -1.12}], "structure": {"about": "In Å, from the slab's nearest atom, with z along the outward normal.", "cell_ang": [[11.259, 0.0, 0.0], [-5.629, 9.75, 0.0], [0.0, 0.0, 29.0]], "adsorbate": ["Ni 1.17 2.53 2.48", "C 1.70 4.28 3.59", "C 0.36 4.31 3.09", "C -0.38 3.26 3.70", "C 0.52 2.53 4.50", "C 1.81 3.17 4.44", "H 2.49 4.97 3.33", "H -0.04 5.06 2.41", "H -1.43 3.04 3.53", "H 0.29 1.63 5.06", "H 2.70 2.84 4.94", "C 0.89 -1.59 2.84", "C 1.71 -1.33 3.92", "C 2.25 -0.04 3.79", "C 1.75 0.57 2.63", "C 0.93 -0.44 1.94", "H 0.31 -2.48 2.66", "H 1.93 -2.03 4.72", "H 2.98 0.40 4.45", "H 2.44 1.25 2.06", "H -0.17 -0.09 1.69"], "nearest_atoms_of_the_slab": ["Co 0.00 0.00 0.00", "Si 1.96 -1.11 0.36", "Si -0.01 2.25 0.53", "Si 3.86 2.17 0.39", "Si -1.97 -1.11 0.43", "Si -1.86 5.43 0.37", "Co 1.92 3.25 -0.08", "Si 1.94 5.47 0.40", "Si 0.05 -4.33 0.38", "Co 3.79 0.00 -0.28", "Co 0.05 6.50 -0.22", "Si 1.88 1.09 -0.96", "Si -1.84 1.07 -0.97", "Si 0.03 -2.15 -0.99", "Si 0.04 4.33 -0.98", "Co 1.92 -3.24 -0.33", "Co -1.83 -3.24 -0.20", "Co -1.85 3.25 -0.22"]}}, "as_the_other_functionals_relaxed_it": {"rev-vdW-DF2": {"lattice_longer_by_percent": 0.8, "bond_from_its_Ni_to_Si_ang": 2.3}}, "orbital_levels_from_the_vacuum_eV": {"about": "An empty level within 1.2 eV of the vacuum is left out.", "r²SCAN+rVV10": {"free_adsorbate": {"highest_filled": -4.05, "lowest_empty": -2.15}}}, "notes_on_the_results": {"doubts": ["It counts as whole, but has 4 Ni–C bonds stretched by over 18%, and so has gone part of the way to a reaction."]}, "runs_below": "They are those on the slab with its adsorbate, and any that ran out of memory. The references' had like inputs, and are left out with their warnings. The first steps were stopped after six on purpose, which the DFT code can call a failure.", "run_times": ["relaxations with a learned potential, and not DFT (102 atoms): 38 s on one shared H100.", "search for poses with the learned potential PET-MAD-S 1.6.0 and D3, 2 runs (102 atoms): 1,315 to 1,487 s each on 16 vCPUs (AMD EPYC).", "r²SCAN+rVV10 first steps from several poses in the DFT code, 4 runs (102 atoms): 1,290 to 2,926 s each on 16 vCPUs (AMD EPYC, Intel Xeon).", "r²SCAN+rVV10 relaxation, 4 runs (102 atoms): 902 to 4,613 s each on 16 vCPUs (Intel Xeon).", "r²SCAN+rVV10 single point (102 atoms): 932 s on 16 vCPUs (AMD EPYC).", "r²SCAN+rVV10 single point (102 atoms): 655 s on 8 vCPUs (Intel Xeon).", "rev-vdW-DF2 relaxation (102 atoms): 1,007 s on 8 vCPUs (Intel Xeon).", "rev-vdW-DF2 single point (102 atoms): 71 s on 8 vCPUs (AMD EPYC).", "vdW-DF2 relaxation (102 atoms): 3,822 s on 8 vCPUs (Intel Xeon).", "vdW-DF2 single point (102 atoms): 135 s on 8 vCPUs (Intel Xeon)."]}